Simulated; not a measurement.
{"formula": "RbGd2F7", "space_group": "Cmmm", "property": "band gap", "method": {"name": "HSE06, without phonons or spin–orbit coupling", "program": "dft", "known_error": "In our tests on 19 halides to which it gave over 6 eV, HSE06 was 2 eV narrower than the measured gap on average."}, "notes": ["HSE06 with spin–orbit coupling isn't set up here for magnets.", "The remaining notes are on the crystal's structure and ground state.", "r²SCAN can choose the wrong magnetic order, or give one to a crystal that really has none."], "caution": "The crystal's structure or ground state is in some doubt; see the notes after the results.", "values": {"band_gap_eV": 8.48, "gap_type": "direct", "valence_top_at": "Γ", "conduction_bottom_at": "Γ", "least_direct_gap_eV": 8.48, "band_gap_with_spin_orbit_eV": null}, "structure": {"cell": {"a": 7.141, "b": 11.463, "c": 4.432}, "sites": [["Rb", "2a", 0, 0, 0], ["Gd", "4j", 0, 0.3056, 0.5], ["F", "2c", 0.5, 0, 0.5], ["F", "4i", 0, 0.2856, 0], ["F", "8q", 0.1898, 0.1437, 0.5]], "relaxed_in": "r²SCAN", "starting_structure": "a calculated one from the Open Quantum Materials Database"}, "ground_state": {"method": "r²SCAN", "program": "dft", "energy_above_hull_meV_per_atom": 47, "band_gap_eV": 6.41, "magnetic_order": "antiferromagnetic", "kind_of_order_is_decided_in_this_method": false}, "notes_on_the_results": {"notes": ["The remaining notes are on the crystal's structure and ground state.", "The magnetic order is undecided, since the lowest states are too close to rank with confidence.", "The gap depends on the order: in r²SCAN and on the same k-points, another state, with a net moment of 14.0 μB per formula unit, has a gap that is 0.10 eV narrower."]}, "run_times": {"this_property": ["HSE06 single point with band energies (10 atoms, 45 k-points, bands at 5 k-points, spin-polarised): 24 s on 16 vCPUs (Intel Xeon)."]}}